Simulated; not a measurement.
{"formula": "YScPdGa", "space_group": "Amm2", "property": "electric field gradients and quadrupole couplings", "method": {"name": "r²SCAN", "program": "our DFT code", "known_error": "In our tests on 74 crystals, 83 quadrupole couplings of various elements lay typically 10% from the measured ones, and within 25% four times in five, though small ones can be far off."}, "notes": ["The gradients are for atoms at rest. Vzz is the tensor's principal value of largest size. A coupling is the size of eQVzz/h, for the isotope's tabulated quadrupole moment Q (Stone, IAEA, INDC(NDS)-0833, 2021).", "The gradient at Pd is what is left of large parts that cancel. In our repeats of gradients over 0.3 × 10²¹ V/m² that passed our other checks, our DFT code's and VASP's sizes differed by over a quarter at 3 of 36 sites of Pd and 12 of 55 of Pt."], "caution": "Some of these results are doubtful; see the notes after them.", "structure": {"cell": {"a": 4.36, "b": 3.545, "c": 10.948}, "sites": [["Y", "2a", 0, 0, 0], ["Sc", "2b", 0.5, 0, 0.2828], ["Pd", "2b", 0.5, 0, 0.578], ["Ga", "2a", 0, 0, 0.729]], "relaxed_in": "r²SCAN", "starting_structure": "a calculated one from the Alexandria database"}, "values": {"sites": {"Y": {"Vzz_1e21_V_per_m2": 3.51, "asymmetry": 0.16}, "Sc": {"Vzz_1e21_V_per_m2": -1.5, "asymmetry": 0.16, "isotope": "45Sc", "quadrupole_coupling_size_MHz": 7.96, "highest_NQR_line_MHz": 1.7}, "Pd": {"Vzz_1e21_V_per_m2": 15.0, "asymmetry": 0.15, "isotope": "105Pd", "quadrupole_coupling_size_MHz": 239, "highest_NQR_line_MHz": 71.4}, "Ga": {"Vzz_1e21_V_per_m2": 8.0, "asymmetry": 0.03, "Vzz_axis": "along b", "isotope": "69Ga", "quadrupole_coupling_size_MHz": 33.1, "highest_NQR_line_MHz": 16.5}}}, "ground_state": {"method": "r²SCAN", "program": "our DFT code", "energy_above_hull_meV_per_atom": 64, "magnetic_order": "none"}, "notes_on_the_results": {"notes": ["By Löwdin's projections, Ga's p orbital along the axis of Vzz holds 0.79 electrons, and the two across it 1.00 each on average. These counts move charge from anions to cations, so they compare only between sites with like neighbours, and to about 0.03 electron. In our tests such counts followed large changes of a gradient, but not always those of about 10%.", "At Y, Sc and Pd, a coarser mesh of k-points may change the gradient by up to a quarter, or by 0.04 × 10²¹ V/m² where it is small."]}, "run_times": {"this_property": ["Our DFT code, r²SCAN single point with electric field gradients, 2 runs (4 atoms): 19 s (4,608 k-points) and 37 s (12,288 k-points) on 16 vCPUs (AMD EPYC).", "Our DFT code, r²SCAN single point (4 atoms, 2,700 k-points): 52 s on 4 vCPUs (AMD EPYC).", "Together these used 18 vCPU-minutes."]}}